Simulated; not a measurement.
{"formula": "Ca2Co2O5", "space_group": "P2/c", "property": "orbital make-up of the electronic states", "method": {"name": "r²SCAN+U (U = 2.3 eV on Co), with Löwdin's projections of the states", "program": "our DFT code", "known_error": "In our tests on eleven compounds of Cr to Ni, VASP's U, which acts on other orbitals than our DFT code's, gave the d states 1 to 9 points more of the valence edge, in one made the lowest empty state another band's, and moved the d states' centre up by up to 0.4 eV and the anion's p down by up to 0.6 in the five where those were compared, while another choice of orbitals often changes a share by 10 to 60% of itself."}, "notes": ["Our DFT code projects the states on free atoms' orbitals, made orthogonal by Löwdin's method, and our own script averages over energy, so counts and shares are approximate.", "A shell's centre is the mean energy of the middle 80% of its filled states, over all its element's atoms, and its marks are the means around their 10% and 90% points. Its count includes its share of the bonds, so a formally empty shell has one too.", "What a shell has below the lowest energy that is counted, as in the 2s bands of N, O and F, is left out, so its count can be short.", "Energies are from the valence-band top, and states are counted down to −12 eV. A shell may have gaps between its marks, so its centre is a mean and needn't be a level. Weight in a distant band can pull a mark far out, and the centre too.", "The U lowers the filled states of the shell that it acts on and raises the empty ones, so these figures depend on its size.", "The shares of the highest filled and the lowest empty state are means over any states that are degenerate with them. Those within 0.3 eV can differ, since a flatter band nearby can outweigh that state.", "The rest of the states lies in shells that aren't named, such as most elements' outer s, or in no orbital, as between the atoms. Most metals' empty p shells aren't projected on, so their neighbours' counts and shares take in part of that weight.", "The empty d shell of Ca is projected on for the shares, and not for the counts.", "The d shell of Ca is wide enough to take in part of the neighbours' states, so its weight in the filled states can be too high.", "The remaining notes are on the crystal's structure and ground state.", "A non-collinear magnetic order, of which none was calculated, may be lower.", "In our tests on oxides, the gap in r²SCAN with a U missed measured ones by 0.5 eV on average, and was about as often too wide as too narrow.", "r²SCAN+U can choose the wrong magnetic order, or give one to a crystal that really has none."], "caution": "The crystal's structure or ground state is in some doubt; see the notes after the results.", "values": {"filled_shells": {"Co 3d": {"electrons_per_atom": 6.8, "centre_eV": -5.0, "lower_mark_eV": -7.0, "upper_mark_eV": -1.5}, "O 2p": {"electrons_per_atom": 5.2, "centre_eV": -3.01, "lower_mark_eV": -5.8, "upper_mark_eV": -1.2}}, "shares_within_0.3_eV_of_the_valence_band_top_percent": {"O 2p": 76, "Co 3d": 21, "the rest": 3}, "shares_within_0.3_eV_of_the_conduction_band_bottom_percent": {"Co 3d": 82, "O 2p": 15, "Ca 3d": 2, "the rest": 2}, "shares_of_the_highest_filled_state_percent": {"O 2p": 80, "Co 3d": 18, "the rest": 2}, "shares_of_the_lowest_empty_state_percent": {"Co 3d": 78, "O 2p": 17, "Ca 3d": 2, "the rest": 3}}, "structure": {"cell": {"a": 14.811, "b": 5.333, "c": 11.049, "beta": 90.05}, "sites": [["Ca", "4g", 0.1086, 0.0202, 0.2403], ["Ca", "4g", 0.1092, 0.486, 0.0096], ["Ca", "4g", 0.3911, 0.0212, 0.2402], ["Ca", "4g", 0.3916, 0.4874, 0.0098], ["Co", "2a", 0, 0, 0], ["Co", "2d", 0.5, 0, 0], ["Co", "2e", 0, 0.5066, 0.25], ["Co", "2f", 0.5, 0.5104, 0.25], ["Co", "4g", 0.2501, 0.4466, 0.7793], ["Co", "4g", 0.2501, 0.0454, 0.4719], ["O", "4g", 0.0113, 0.2308, 0.8737], ["O", "4g", 0.0159, 0.2701, 0.3774], ["O", "4g", 0.1395, 0.4958, 0.2177], ["O", "4g", 0.1405, 0.0247, 0.0328], ["O", "4g", 0.2497, 0.0881, 0.8093], ["O", "4g", 0.2504, 0.4046, 0.4391], ["O", "4g", 0.3606, 0.4965, 0.2177], ["O", "4g", 0.3599, 0.025, 0.0321], ["O", "4g", 0.4844, 0.2639, 0.3754], ["O", "4g", 0.4888, 0.2317, 0.8726]], "relaxed_in": "r²SCAN+U (U = 2.3 eV on Co)", "starting_structure": "a calculated one from the Materials Project"}, "ground_state": {"method": "r²SCAN+U", "program": "our DFT code", "energy_above_hull_meV_per_atom": 61, "magnetic_order": "ferrimagnetic", "kind_of_order_is_decided_in_this_method": false}, "notes_on_the_results": {"notes": ["The remaining notes are on the crystal's structure and ground state.", "The crystal's structure is within 0.1 Å of space group Pbcm.", "The magnetic order is undecided, since the runs disagree on how the lowest states rank. Its opposed Co moments are equal, as in an antiferromagnet, and it counts as ferrimagnetic only because no symmetry relates their sites.", "The electrons with a U may settle in several states, and this is the lowest that a search found in this cell."]}, "run_times": {"this_property": ["Our DFT code, r²SCAN+U single point with density of states, 2 runs (72 atoms, 45 k-points, 220-point k-mesh for the density of states, spin-polarised): 14 to 16 min each on 16 vCPUs (AMD EPYC).", "Of these, the runs added for the analysis of the shells (methods run: r²SCAN+U) used 3.6 vCPU-hours.", "Of these, the runs added for the analysis of the band edges (methods run: r²SCAN+U) used 4.2 vCPU-hours.", "A calculation may also rest on runs that weren't added for it."]}}